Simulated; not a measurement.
{"property": "capture of carriers at a defect's level", "host": "monoclinic ZrO₂", "formula": "ZrO2", "space_group": "P2_1/c", "defect": "Cd on a site of Zr", "symbol": "Cd_Zr", "level": "(0/-1)", "series": ["Capture at the levels of Cd_Zr in monoclinic ZrO₂", "Capture at the (0/-1) level of Cd_Zr in monoclinic ZrO₂, alone and with a neighbouring defect", "Capture at the (0/-1) level of defects on a site of Zr in monoclinic ZrO₂", "Capture at the (0/-1) level of Cd on a cation's site, in several hosts"], "method": "Every value is calculated by DFT, and not measured, in our plane-wave PAW DFT code. Each is under its method's name: the screened hybrid HSE06; DD-r²SCAN, which is r²SCAN with a share of 1/ε∞ = 0.206 of unscreened exact exchange; the middle-range hybrid HISS; or plain r²SCAN, whose gap is too narrow. The cell has 144 sites, on r²SCAN's lattice, with one mean-value k-point and smooth cutoffs centred on 510 eV (HSE06 and HISS) and 540 eV (DD-r²SCAN and r²SCAN). Each charge's start came from a search of many sites, shapes and spins in r²SCAN and HSE06. HSE06 relaxed those starts. To find two states that a downhill path joins, one charge's structure is then given the other charge and relaxed. Each method relaxed both states at those spins, and followed each along the line through the minima, with closed shells kept unpolarised. Lower electronic states were searched for at both minima's structures, and not at the other points. The points take a looser SCF tolerance than the default, which moved a test's energy by under 0.2 meV. Where the carrier leaves its orbital on the defect, the difference of the two curves is extended as a straight line. Levels have Kumagai and Oba's correction (Phys. Rev. B 89, 195205), and count from that method's own band edges. The ions beyond the cell are added, as a second vibration that a point charge displaces, to the relaxation energies, Huang–Rhys factors, light, barriers and cross-sections. Cross-sections follow Alkauskas, Yan and Van de Walle (Phys. Rev. B 90, 075202), on each method's anharmonic curves. All take HSE06's electron–phonon coupling with the bands within 26 meV of the edge, uncorrected for the cell's charge, and a point charge's Sommerfeld factor at HSE06's harmonic mean mass. That analysis is by our own code. There is no spin–orbit coupling, dispersion term, vibrational entropy or narrowing of the gap by vibrations.", "lab_check": {"result": "This kind missed most of the marks that were set before it was compared with measurements. Only its levels passed. The figures are HSE06's, mostly for Si, Ge and GaN, and no gate oxide or silicon nitride was checked.", "levels": "Passed in HSE06 and DD-r²SCAN, and missed in the other two. 55 of 57 were found, and missed by 0.13 eV on average (10% of the gap), and by up to 0.67. DD-r²SCAN's missed by 0.13, HISS's by 0.18 and r²SCAN's by 0.28. Differences within a host missed by 0.14 eV, which is 90% of their mean size, though those over 0.2 eV had the right sign in 93% of pairs. The only three in oxides (Ga₂O₃ and ZnO) were all about 0.4 eV too shallow (34 to 71% of their depth). HSE06's gaps of GaN and AlN are 8% too narrow, and the other hybrids' 5 to 16% too wide. Oxides' gaps may be further off.", "relaxation_energies": "Missed. 20 were too large by 0.17 eV on average (53% of the measured mean), as an offset and not a factor, and the other hybrids' were larger still. In GaN about 0.07 eV of that comes from how the measured ones are defined. Changes within a host were good to 28%, and those over 0.1 eV had the right sign in 96% of pairs. Ten phonon energies were 37% too low, largely as they leave out the ions beyond the cell.", "light": "Missed. All 16 energies were too low, by 0.45 eV on average (17%; DD-r²SCAN's missed by 12% and HISS's by 11%) and by up to 1.3 in ZnO, though changes over 0.2 eV within a host all had the right sign. Ten widths in GaN were within 11% on average, but their order was unreliable.", "cross_sections": "Missed badly. 30 of 44 got a value. The 16 that release under three times their relaxation energy were off by a median factor of 10, and by up to 10⁵. The other 14 were off by a median factor of about 6,000, and by up to 10¹⁰ or more, nearly all too low, as were all 7 at attractive centres.", "barriers": "Missed. The cross-sections' own had a value for only 11, which missed by 0.02 eV on average, or as much as their size. Of the 16 classical barriers on the curves, 8 were under 0.1 eV, and the rest were 0.12 to 2.3 eV. So a high barrier or a small cross-section here doesn't show that the real capture is slow."}, "known_error": "A random sample, of 69 levels of 25 defects, was repeated in HSE06 in a cell about twice as large, at one k-point. In gaps over 2 eV the levels moved by 0.3% of the gap on average, the relaxation energies by 1.5% of their mean and the barriers by 5% of theirs. In narrower gaps those were 1.3%, 7% and 27%, the last mostly in a few cases. Cross-sections typically moved under twofold, but at worst by over 10⁵ (in Ge). By the later, fuller set of those repeats, about one in nine distances between the minima, and one in seven Huang–Rhys factors, moved by 10% or more. Searching 26 crossings in all coordinates changed their barriers by about 20% of their mean, and lowered 5 by over 0.1 eV. In a small cell, VASP's HSE06 repeated 172 sums of the two relaxation energies to 0.3% of their mean in the wider gaps, and to 0.5% in the narrower. In one more it ended in another electronic state, and was 55% higher. A barrier that rests on an extended curve is rough. Searching 47 defects again, with three times the random moves, found a state that was over 0.1 eV lower at 5 of their 154 stable charges (3%), all in oxides.", "definitions": "Q is the mass-weighted distance along the straight line from the higher charge's minimum (x = 0) to the lower's (x = 1). A charge's relaxation energy is its energy at the other's structure above its own minimum. Its phonon energy is from the cell's curvature along Q about that minimum, and its Huang–Rhys factor counts the phonons in its relaxation. A barrier on the curves is the least classical energy at which the two states meet, with the carrier at its band's edge. Tunnelling or a crossing off the line can make a real activation energy far lower, and a repulsive centre's field adds to it. Marcus's is (released − λ)²/4λ, for the mean relaxation energy λ, where the two are within twofold. A capture is inverted if it releases more than the final charge's relaxation energy. Light's energies are vertical ones, between the level and that band's edge. They're given where they lie in the gap and both charges keep the carrier on the defect, and don't show that it glows. A width is at half height, for a Gaussian. It takes one vibration along the line for all those in the cell, and so is narrower than they would give wherever soft and stiff ones both take part. A cross-section is for direct capture by many phonons alone, into one final structure, and is the coefficient over √(3kT/m), with the density-of-states mass. It leaves out capture through excited or hydrogen-like states, other vibrations, Auger capture and light, so a real one can be far larger. The carrier is taken to be in its band, though many oxides trap holes by themselves. A host's atom between the sites, with an empty site beside it, has sometimes just swung aside by about 1 Å, with its bonds whole. A small v is a vacancy.", "notes_with_values_in_HSE06_unless_they_name_another_method": ["In this host HSE06 traps a hole with no defect, about 0.18 eV from its band's edge. So a defect binds one only by as much as its level is deeper than that.", "Some of these results are doubtful; see the notes after them."], "band_gap_eV": {"HSE06": 5.29, "DD-r²SCAN": 6.01, "HISS": 6.14, "r²SCAN": 4.15}, "level_above_valence_band_eV": {"HSE06": 1.72, "DD-r²SCAN": 1.84, "HISS": 2.21, "r²SCAN": 0.66}, "distance_between_the_minima_u½Å": {"HSE06": 3.9, "DD-r²SCAN": 4.12, "HISS": 4.22, "r²SCAN": 4.36}, "longest_move_of_an_atom_Å": {"HSE06": 0.67, "DD-r²SCAN": 0.7, "HISS": 0.71, "r²SCAN": 0.77}, "part_of_each_relaxation_energy_from_ions_beyond_the_cell_eV": 0.27, "states": [{"charge": 0, "net_spin_μB": 0, "structure_in_HSE06": "One Cd lies on a 7-fold site of Zr, with 6 O at 2.15 to 2.43 Å. Of the host's other atoms, these have drawn together: O–O from 2.80 to 1.44 Å.", "relaxation_is_a_rough_one_from_an_extended_curve_in": "r²SCAN", "relaxation_energy_eV": {"HSE06": 2.5, "DD-r²SCAN": 2.58, "HISS": 3.34, "r²SCAN": 1.94}, "phonon_energy_meV": {"HSE06": 87, "DD-r²SCAN": 86, "HISS": 93, "r²SCAN": 77}, "Huang_Rhys_factor": {"HSE06": 29.0, "DD-r²SCAN": 30.0, "HISS": 36.0, "r²SCAN": 25.0}}, {"charge": -1, "net_spin_μB": 1, "structure_in_HSE06": "One Cd lies on a 7-fold site of Zr, with 7 O at 2.16 to 2.48 Å.", "relaxation_is_a_rough_one_from_an_extended_curve_in": "HSE06, DD-r²SCAN, HISS and r²SCAN", "relaxation_energy_eV": {"HSE06": 4.1, "DD-r²SCAN": 4.27, "HISS": 4.62, "r²SCAN": 3.83}, "phonon_energy_meV": {"HSE06": 29, "DD-r²SCAN": 30, "HISS": 31, "r²SCAN": 25}, "Huang_Rhys_factor": {"HSE06": 130.0, "DD-r²SCAN": 140.0, "HISS": 140.0, "r²SCAN": 150.0}}], "electron_capture": {"reaction": "Cd_Zr(0) + e⁻ → Cd_Zr(-1)", "centre": "neutral", "energy_released_eV": {"HSE06": 3.57, "DD-r²SCAN": 4.17, "HISS": 3.93, "r²SCAN": 3.49}, "barrier_rests_on_an_extended_curve_in": "HSE06, DD-r²SCAN, HISS and r²SCAN", "barrier_on_the_curves_eV": {"HSE06": 0.03, "DD-r²SCAN": 0.0, "HISS": 0.04, "r²SCAN": 0.01}, "Marcus's_barrier_eV": {"HSE06": 0.01, "DD-r²SCAN": 0.04, "HISS": 0.0, "r²SCAN": 0.03}, "no_cross_section": "No usable electron–phonon coupling was obtained."}, "hole_capture": {"reaction": "Cd_Zr(-1) + h⁺ → Cd_Zr(0)", "centre": "attractive", "energy_released_eV": {"HSE06": 1.72, "DD-r²SCAN": 1.84, "HISS": 2.21, "r²SCAN": 0.66}, "barrier_rests_on_an_extended_curve_in": "r²SCAN", "Marcus's_barrier_eV": {"HSE06": 0.19, "DD-r²SCAN": 0.18, "HISS": 0.2, "r²SCAN": 0.43}, "no_cross_section": "No usable electron–phonon coupling was obtained."}, "agreement_between_methods": {"the_level_lies": {"in the gap's lower half": "HSE06, DD-r²SCAN, HISS and r²SCAN"}, "the_lower_barrier_on_the_curves_is": {"the electron's": "HSE06, DD-r²SCAN, HISS and r²SCAN"}, "the_electron's_capture_is": {"not inverted": "HSE06, DD-r²SCAN, HISS and r²SCAN"}, "the_hole's_capture_is": {"not inverted": "HSE06, DD-r²SCAN, HISS and r²SCAN"}, "range_of_λ_among_the_hybrids_as_percent_of_its_mean": 19}, "atoms_in_HSE06": {"orbital_that_takes_the_carrier": "By Löwdin's projections at x = 0.5 and one k-point, which can make like atoms differ, it has 46% on O7 (mostly p) and 36% on O8 (mostly p), and 7% on the half of the atoms that is furthest from the defect.", "bonds_and_near_distances_that_change_most_Å_from_0_to_-1": ["O8–O7 1.445 → 2.383", "Cd1–O7 3.096 → 2.480", "Zr2–O7 2.989 → 3.529", "Zr2–O8 2.251 → 2.082", "Zr1–O7 2.315 → 2.155", "O8–Zr3 2.238 → 2.092"], "columns": "atom | place at x = 0, in Å from the defect's middle | move to x = 1, in Å | moments at x = 0 and 1, in μB | Bader charges likewise", "nearest_atoms": ["Cd1 | 0.00 0.00 0.00 | -0.01 -0.01 -0.04 | 0.00 0.03 | 1.37 1.39", "O1 | -1.83 1.00 -0.54 | -0.02 0.04 0.06 | 0.00 0.03 | -1.29 -1.28", "O2 | -1.18 -1.73 0.63 | -0.01 0.01 0.03 | 0.00 0.01 | -1.30 -1.29", "O3 | 0.76 1.49 1.45 | -0.01 -0.01 -0.01 | 0.00 0.00 | -1.35 -1.35", "O4 | 1.54 -1.30 -1.16 | 0.06 0.00 0.01 | 0.00 0.03 | -1.37 -1.36", "O5 | 1.19 1.56 -1.34 | 0.01 0.01 0.00 | 0.00 0.00 | -1.35 -1.35", "O6 | 1.24 -1.23 1.68 | 0.00 0.00 0.00 | 0.00 0.00 | -1.37 -1.37", "O7 | -0.66 -0.73 -2.93 | -0.11 -0.03 0.66 | 0.00 0.68 | -0.71 -0.90", "Zr1 | -2.58 0.41 -2.34 | 0.01 0.00 0.04 | 0.00 0.01 | 2.71 2.72", "O8 | -0.57 -1.28 -4.27 | 0.20 -0.26 -0.23 | 0.00 0.18 | -0.76 -1.25", "Zr2 | 0.94 -0.01 -5.35 | -0.06 -0.08 0.03 | 0.00 0.00 | 2.74 2.73", "Zr3 | -2.15 -2.75 -4.87 | 0.09 0.03 -0.01 | 0.00 0.00 | 2.71 2.73", "O9 | 0.03 -0.91 -7.04 | 0.06 0.10 -0.14 | 0.00 0.01 | -1.35 -1.34"]}, "curves_in_HSE06": {"columns": "x | Q in u½Å | the cell's energy in eV above its own minimum, of Cd_Zr(0) | of Cd_Zr(-1). Brackets mark a point that the curve leaves out, as one charge's electrons are changing their state there or before it, and a dash one that wasn't obtained.", "points": ["-0.34 | -1.34 | 2.660 | –", "-0.27 | -1.06 | 1.448 | –", "-0.19 | -0.75 | 0.631 | –", "-0.13 | -0.51 | 0.258 | (3.937)", "0.00 | 0.00 | 0.000 | (3.551)", "0.17 | 0.65 | 0.265 | 2.325", "0.33 | 1.30 | 0.820 | 1.226", "0.50 | 1.95 | 1.411 | 0.562", "0.67 | 2.60 | 1.866 | 0.208", "0.83 | 3.25 | 2.122 | 0.045", "1.00 | 3.90 | 2.233 | 0.000", "1.29 | 5.01 | (2.326) | 0.113", "1.66 | 6.46 | (2.735) | 0.672", "1.91 | 7.44 | – | 1.463", "2.14 | 8.36 | – | 2.656"]}, "host_crystal": {"primitive_cell_Å": ["5.1534 0.0000 -0.0098", "0.0000 5.2249 0.0000", "-0.8617 0.0000 5.2606"], "supercell_matrix": [[-1, -2, -1], [1, -2, 1], [-2, 1, 1]], "nearest_image_Å": 12.5, "means_over_directions_in_r²SCAN": {"optical_permittivity": 4.86, "static_permittivity": 20.1, "mean_longitudinal_optical_phonon_meV": 87}, "masses_of_one_band_and_valley_in_HSE06": {"electron": {"density_of_states": 3.1, "harmonic_mean": 1.4}, "hole": {"density_of_states": 3.3, "harmonic_mean": 2.6}}}, "notes_on_the_results": {"notes_with_values_in_HSE06_unless_they_name_another_method": ["At the other charge's structure Cd_Zr(0) has a lower electronic state than the one whose values are given: by 0.65 eV in HSE06 (net spin 2 μB), 0.86 eV in DD-r²SCAN (net spin 2 μB) and 1.12 eV in HISS (net spin 2 μB).", "Cd_Zr(-1) is never the lowest charge (a negative U), by at least 0.33 eV: 0 and -2 are equal at 1.39 eV from the valence band's edge.", "In HSE06, DD-r²SCAN, HISS and r²SCAN an atom moves by over 0.6 Å, so one straight vibration describes the change only roughly."]}, "run_times": ["HSE06 relaxation and search for lower electronic states in our DFT code, 3 runs (144 atoms): 28 to 37 s each on one H100.", "HSE06 in our DFT code: both charges' relaxations, the points of both curves, and the searches for lower electronic states (144 atoms): 208 s on one H100.", "HSE06 relaxation of the perfect supercell, and band edges in the primitive cell, in our DFT code (144 atoms): 16 s on one H200.", "HSE06 electron–phonon couplings with the band edges in our DFT code (144 atoms): 52 s on one H100.", "DD-r²SCAN in our DFT code: both charges' relaxations, the points of both curves, and the searches for lower electronic states (144 atoms): 307 s on one H100.", "DD-r²SCAN relaxation of the perfect supercell, and band edges in the primitive cell, in our DFT code (144 atoms): 24 s on one H200.", "HISS in our DFT code: both charges' relaxations, the points of both curves, and the searches for lower electronic states (144 atoms): 333 s on one H100.", "HISS relaxation of the perfect supercell, and band edges in the primitive cell, in our DFT code (144 atoms): 33 s on one H200.", "r²SCAN in our DFT code: both charges' relaxations, the points of both curves, and the searches for lower electronic states (144 atoms): 870 s on 32 vCPUs (AMD EPYC 9755).", "r²SCAN relaxation of the perfect supercell, and band edges in the primitive cell, in our DFT code (144 atoms): 12 s on 32 vCPUs (AMD EPYC)."]}